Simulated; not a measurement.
{"material": "Ir(111) on Hf-ended SrHfO₃(010) (orthorhombic perovskite structure)", "family": "metal films on oxides and halides", "design": {"metal": "Ir(111)", "substrate": "SrHfO3(010):Hf"}, "interface": "Ir(111) on Hf-ended SrHfO₃(010) (orthorhombic perovskite structure)", "metal_structure": "fcc", "model": "A clean film on a clean face, at 0 K. It is strained to a common cell with at least six of its atoms to a layer, and never to a smaller one or a multiple of that, even where the two lattices match, so it usually meets the face at many different sites. The work of adhesion is the work to part them, or twice the metal's surface energy if that is less. The contact angle follows from it by the Young–Dupré equation.", "method": "r²SCAN+rVV10 with PAW at 450 eV, in the DFT code. The learned potential PET-MAD searched for the face's reconstruction and the film's placing, and DFT relaxed the lowest that it found, with the ceramic's lower half held and the film's outer layers rigid. There is no dipole correction. Each material's crystal and surface energy, and an insulator's band edges, were calculated once beforehand, and aren't among this design's timed runs.", "check_against_measurements": {"summary": "The work of adhesion was compared with published wetting, mostly read at second hand (Harding 1970, Ogino 1973, Li 1992, Gladkikh 2015, and others). Nearly all is of liquid drops, whose works were divided by 0.78, the median ratio of the liquids' measured tensions to the calculated surface energies. On 46 pairs, changes were 0.73 J/m² off, against 0.84 for predicting none, but changes of substrate alone were no better than predicting none, and Fe, Co and Ni on silica came out about 1 J/m² too low. So the least change is supported only for a change of metal. A single contact angle, fitted to all pairs, does better, at 0.60. Pairs that reacted in the laboratory were left out, though some are allowed here, such as Ti on MgO. The angle was not scored, and the height and the barrier are unchecked. Three pairs that were found later, on Y₂O₃ and BaTiO₃, were missed by 0.4 to 0.6 J/m², and leave those figures nearly as they are. Only 16 of the listed crystals were compared, so the rest are unchecked, as are films of Sb, Bi and compounds.", "properties": {"work of adhesion": {"bar": "missed, with an error in a change of 0.73 J/m² where at most 0.45 was allowed, and 73% of signs right where 80% were needed", "least_change_taken_as_resolved": "0.8 J/m²"}}, "failed": {"a work of adhesion's change between two substrates": "an error in a change of 0.68 J/m², against a bar of 0.45 and 0.60 for predicting no change"}}, "warnings": ["This face's ending names its highest atoms, or an ionic crystal's highest cation, which needn't make up its whole outer plane."], "work_of_adhesion_J_per_m2": 1.57, "work_to_part_J_per_m2": 1.57, "work_to_part_before_sides_relax_J_per_m2": 2.28, "work_to_part_by_PET_MAD_J_per_m2": 0.95, "given_back_as_sides_relax_J_per_m2": {"film": 0.16, "ceramic": 0.55}, "contact_angle_degrees": 117, "metal_surface_energy_J_per_m2": 2.91, "ceramic_surface_energy_mean_of_both_faces_J_per_m2": 1.52, "first_layer_above_highest_ceramic_atom_angstrom": 2.15, "first_layer_to_nearest_ceramic_atom": {"Ir–Sr": {"least_angstrom": 4.53, "mean_angstrom": 4.8, "film_atoms": 15, "film_atoms_near_the_least": 10, "near_means_within_angstrom": 0.35}, "Ir–O": {"least_angstrom": 2.1, "mean_angstrom": 2.8, "film_atoms": 15, "film_atoms_near_the_least": 6, "near_means_within_angstrom": 0.35}, "Ir–Hf": {"least_angstrom": 2.71, "mean_angstrom": 3.04, "film_atoms": 15, "film_atoms_near_the_least": 8, "near_means_within_angstrom": 0.35}}, "in_the_top_angstrom_of_a_cell_of_the_bare_face": "4 O and 2 Hf", "area_angstrom2": 99.8, "film_principal_strains": [0.0423, 0.0026], "angle_as_laid_between_film_shortest_in_plane_bond_and_face_shortest_repeat_degrees": 15.9, "k_mesh": [3, 2, 1], "electron_barrier_with_HSE06_edges_eV": 3.07, "ceramic_HSE06_gap_on_its_mesh_eV": 5.88, "barrier_range_over_the_middle_atoms_eV": 0.66, "barrier_definition": "The bulk's HSE06 conduction edge, lined up on the electrostatic potential at the slab's middle atoms, less the slab's r²SCAN+rVV10 Fermi level. The range is the span of those atoms' line-ups. That span is between single sites of a thin, relaxed slab, and isn't the mean's error. In 173 test designs the innermost atoms alone moved the mean by at most about 0.25 eV.", "bulk_HSE06_and_r2SCAN_edges_seconds_on_16_CPUs": 79, "crystals": ["SrHfO₃ is indexed in Pnma, with a = 5.781 Å, b = 8.139 Å, c = 5.754 Å, as DFT relaxed it. It started from the Materials Project's entry mp-3378, which PET-MAD relaxed first."], "structure_relaxed_by_PET_MAD": {"cell_angstrom": [[5.754, 5.781, 0.0], [-11.507, 5.781, 0.0], [0.0, 0.0, 26.196]], "elements": ["Sr", "Sr", "Sr", "Sr", "Sr", "Sr", "O", "O", "O", "O", "O", "O", "O", "O", "O", "O", "O", "O", "Hf", "Hf", "Hf", "Hf", "Hf", "Hf", "O", "O", "O", "O", "O", "O", "Sr", "Sr", "Sr", "Sr", "Sr", "Sr", "O", "O", "O", "O", "O", "O", "O", "O", "O", "O", "O", "O", "Hf", "Hf", "Hf", "Hf", "Hf", "Hf", "O", "O", "O", "O", "O", "O", "Ir", "Ir", "Ir", "Ir", "Ir", "Ir", "Ir", "Ir", "Ir", "Ir", "Ir", "Ir", "Ir", "Ir", "Ir", "Ir", "Ir", "Ir", "Ir", "Ir", "Ir", "Ir", "Ir", "Ir", "Ir", "Ir", "Ir", "Ir", "Ir", "Ir", "Ir", "Ir", "Ir", "Ir", "Ir", "Ir", "Ir", "Ir", "Ir", "Ir", "Ir", "Ir", "Ir", "Ir", "Ir", "Ir", "Ir", "Ir", "Ir", "Ir", "Ir", "Ir", "Ir", "Ir", "Ir", "Ir", "Ir", "Ir", "Ir", "Ir"], "positions_angstrom": [[-5.853, 11.34, 5.641], [-0.099, 5.559, 5.641], [-5.853, 5.559, 5.641], [-2.777, 8.449, 5.642], [-8.531, 8.449, 5.642], [-2.777, 2.668, 5.642], [-0.382, 8.822, 5.5], [-6.136, 8.822, 5.5], [-0.382, 3.041, 5.5], [-2.494, 5.931, 5.5], [-8.248, 5.931, 5.5], [3.26, 5.931, 5.5], [-4.088, 9.878, 7.228], [1.665, 4.096, 7.228], [-4.088, 4.096, 7.228], [-4.542, 6.987, 7.228], [-10.296, 6.987, 7.228], [1.212, 6.987, 7.228], [-2.884, 5.756, 7.483], [-8.638, 5.756, 7.483], [2.87, 5.756, 7.483], [-5.747, 8.646, 7.483], [0.007, 2.865, 7.483], [0.007, 8.646, 7.483], [-7.004, 4.524, 7.822], [-7.004, 10.305, 7.822], [-1.251, 4.524, 7.822], [-1.626, 7.414, 7.822], [-7.38, 7.414, 7.822], [-1.626, 1.633, 7.822], [-2.754, 8.828, 9.596], [2.902, 3.002, 9.57], [-2.942, 2.971, 9.633], [-0.0, 5.827, 9.624], [-5.795, 5.828, 9.632], [-0.015, 0.08, 9.596], [-8.954, 5.663, 9.643], [2.506, 5.523, 9.53], [-3.355, 5.716, 9.58], [-5.226, 8.674, 9.606], [0.441, 2.844, 9.577], [-5.54, 3.15, 9.593], [-1.546, 7.304, 11.141], [-7.219, 7.329, 11.081], [-1.457, 1.459, 11.098], [-7.001, 4.488, 11.755], [4.356, 4.359, 11.181], [-1.445, 4.384, 11.03], [-5.786, 8.685, 11.551], [-0.105, 2.956, 11.54], [-5.708, 2.81, 11.611], [-2.862, 5.782, 11.548], [-8.58, 5.921, 11.642], [2.88, 5.819, 11.517], [-4.594, 6.891, 11.932], [1.475, 1.606, 11.895], [1.423, 7.185, 11.23], [-4.165, 10.127, 11.987], [1.225, 4.524, 11.939], [-4.032, 4.02, 11.956], [-3.718, 10.693, 14.088], [-1.695, 12.789, 14.171], [-4.382, 13.46, 14.024], [-7.078, 14.285, 14.197], [-9.742, 15.145, 14.029], [-1.017, 10.122, 13.977], [0.125, 14.699, 14.288], [-2.441, 15.455, 14.206], [-5.092, 16.214, 14.021], [-7.756, 17.024, 14.219], [0.989, 12.128, 14.046], [-6.353, 11.579, 14.209], [-8.957, 12.402, 14.236], [-5.918, 18.876, 14.196], [2.978, 13.876, 14.222], [-2.467, 9.708, 16.302], [-0.532, 11.6, 16.267], [-3.242, 12.328, 16.276], [-5.912, 13.157, 16.315], [-8.68, 14.01, 16.329], [-11.301, 14.739, 16.256], [1.372, 13.535, 16.351], [-1.351, 14.308, 16.392], [-4.01, 15.035, 16.282], [-6.631, 15.82, 16.309], [-9.409, 16.644, 16.282], [-5.187, 10.482, 16.379], [-2.117, 17.038, 16.366], [-4.774, 17.762, 16.342], [-7.45, 18.555, 16.37], [-1.343, 8.543, 18.482], [0.574, 10.47, 18.482], [-2.111, 11.241, 18.482], [-4.796, 12.012, 18.482], [-7.481, 12.783, 18.482], [-10.166, 13.554, 18.482], [2.492, 12.397, 18.482], [-0.193, 13.168, 18.482], [-2.878, 13.939, 18.482], [-5.563, 14.71, 18.482], [-8.248, 15.48, 18.482], [1.725, 15.095, 18.482], [-0.96, 15.866, 18.482], [-3.645, 16.637, 18.482], [-6.33, 17.408, 18.482], [-3.645, 10.856, 20.696], [-1.727, 12.783, 20.696], [-4.412, 13.554, 20.696], [-7.097, 14.324, 20.696], [-9.782, 15.095, 20.696], [-0.96, 10.085, 20.696], [0.191, 14.71, 20.696], [-2.494, 15.48, 20.696], [-5.179, 16.251, 20.696], [-7.864, 17.022, 20.696], [0.958, 12.012, 20.696], [-6.33, 11.626, 20.696], [-9.015, 12.397, 20.696], [-5.946, 18.949, 20.696], [2.876, 13.939, 20.696]]}, "structure_relaxed_by_DFT": {"cell_angstrom": [[5.754, 5.781, 0.0], [-11.507, 5.781, 0.0], [0.0, 0.0, 26.196]], "elements": ["Sr", "Sr", "Sr", "Sr", "Sr", "Sr", "O", "O", "O", "O", "O", "O", "O", "O", "O", "O", "O", "O", "Hf", "Hf", "Hf", "Hf", "Hf", "Hf", "O", "O", "O", "O", "O", "O", "Sr", "Sr", "Sr", "Sr", "Sr", "Sr", "O", "O", "O", "O", "O", "O", "O", "O", "O", "O", "O", "O", "Hf", "Hf", "Hf", "Hf", "Hf", "Hf", "O", "O", "O", "O", "O", "O", "Ir", "Ir", "Ir", "Ir", "Ir", "Ir", "Ir", "Ir", "Ir", "Ir", "Ir", "Ir", "Ir", "Ir", "Ir", "Ir", "Ir", "Ir", "Ir", "Ir", "Ir", "Ir", "Ir", "Ir", "Ir", "Ir", "Ir", "Ir", "Ir", "Ir", "Ir", "Ir", "Ir", "Ir", "Ir", "Ir", "Ir", "Ir", "Ir", "Ir", "Ir", "Ir", "Ir", "Ir", "Ir", "Ir", "Ir", "Ir", "Ir", "Ir", "Ir", "Ir", "Ir", "Ir", "Ir", "Ir", "Ir", "Ir", "Ir", "Ir"], "positions_angstrom": [[-5.853, 11.34, 5.641], [-0.099, 5.559, 5.641], [-5.853, 5.559, 5.641], [-2.777, 8.449, 5.642], [-8.531, 8.449, 5.642], [-2.777, 2.668, 5.642], [-0.382, 8.822, 5.5], [-6.136, 8.822, 5.5], [-0.382, 3.041, 5.5], [-2.494, 5.931, 5.5], [-8.248, 5.931, 5.5], [3.26, 5.931, 5.5], [-4.088, 9.878, 7.228], [1.665, 4.096, 7.228], [-4.088, 4.096, 7.228], [-4.542, 6.987, 7.228], [-10.296, 6.987, 7.228], [1.212, 6.987, 7.228], [-2.884, 5.756, 7.483], [-8.638, 5.756, 7.483], [2.87, 5.756, 7.483], [-5.747, 8.646, 7.483], [0.007, 2.865, 7.483], [0.007, 8.646, 7.483], [-7.004, 4.524, 7.822], [-7.004, 10.305, 7.822], [-1.251, 4.524, 7.822], [-1.626, 7.414, 7.822], [-7.38, 7.414, 7.822], [-1.626, 1.633, 7.822], [-2.748, 8.843, 9.577], [2.907, 3.001, 9.548], [-2.956, 2.979, 9.596], [0.002, 5.827, 9.584], [-5.793, 5.829, 9.613], [-0.012, 0.078, 9.575], [-8.953, 5.686, 9.634], [2.493, 5.492, 9.52], [-3.368, 5.709, 9.569], [-5.212, 8.684, 9.597], [0.46, 2.836, 9.57], [-5.543, 3.176, 9.58], [-1.547, 7.306, 11.104], [-7.207, 7.338, 11.069], [-1.466, 1.458, 11.055], [-6.987, 4.497, 11.73], [4.355, 4.362, 11.175], [-1.44, 4.38, 10.975], [-5.773, 8.697, 11.528], [-0.125, 2.95, 11.508], [-5.711, 2.799, 11.58], [-2.84, 5.773, 11.521], [-8.566, 5.934, 11.619], [2.871, 5.827, 11.488], [-4.581, 6.878, 11.907], [1.479, 1.62, 11.891], [1.42, 7.19, 11.168], [-4.149, 10.139, 11.932], [1.211, 4.523, 11.939], [-4.037, 4.016, 11.929], [-3.724, 10.674, 14.042], [-1.686, 12.808, 14.11], [-4.386, 13.468, 14.008], [-7.092, 14.289, 14.125], [-9.71, 15.14, 13.981], [-1.02, 10.159, 13.955], [0.102, 14.706, 14.226], [-2.444, 15.454, 14.133], [-5.096, 16.239, 13.998], [-7.76, 17.032, 14.151], [0.967, 12.138, 13.998], [-6.343, 11.587, 14.133], [-8.963, 12.423, 14.162], [-5.909, 18.875, 14.125], [3.0, 13.885, 14.138], [-2.473, 9.7, 16.22], [-0.543, 11.603, 16.192], [-3.253, 12.342, 16.206], [-5.915, 13.157, 16.23], [-8.684, 14.019, 16.253], [-11.298, 14.732, 16.179], [1.383, 13.529, 16.259], [-1.374, 14.32, 16.323], [-4.031, 15.059, 16.212], [-6.635, 15.823, 16.235], [-9.419, 16.656, 16.204], [-5.194, 10.491, 16.297], [-2.11, 17.018, 16.273], [-4.773, 17.763, 16.269], [-7.469, 18.571, 16.288], [-1.352, 8.554, 18.396], [0.566, 10.481, 18.396], [-2.119, 11.252, 18.396], [-4.804, 12.022, 18.396], [-7.489, 12.793, 18.396], [-10.174, 13.564, 18.396], [2.484, 12.408, 18.396], [-0.201, 13.178, 18.396], [-2.886, 13.949, 18.396], [-5.571, 14.72, 18.396], [-8.256, 15.491, 18.396], [1.717, 15.106, 18.396], [-0.968, 15.876, 18.396], [-3.653, 16.647, 18.396], [-6.338, 17.418, 18.396], [-3.653, 10.866, 20.609], [-1.735, 12.793, 20.609], [-4.42, 13.564, 20.609], [-7.105, 14.335, 20.609], [-9.79, 15.106, 20.609], [-0.968, 10.095, 20.609], [0.183, 14.72, 20.609], [-2.502, 15.491, 20.609], [-5.188, 16.262, 20.609], [-7.872, 17.032, 20.609], [0.95, 12.022, 20.609], [-6.338, 11.637, 20.609], [-9.023, 12.408, 20.609], [-5.955, 18.96, 20.609], [2.868, 13.949, 20.609]]}, "run_times": ["search of a film's placings with PET-MAD (120 atoms): 94 s on 16 vCPUs (AMD EPYC).", "r²SCAN+rVV10 relaxation of a slab, 5 runs (60 to 120 atoms): 25 to 370 s each on 16 vCPUs (AMD EPYC, Intel Xeon).", "r²SCAN+rVV10 levels of a slab (120 atoms): 77 s on 16 vCPUs (AMD EPYC)."]}